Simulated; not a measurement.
{"formula": "MgHgO2", "space_group": "R-3m", "property": "surface energy and band edges", "of": {"face": "(1 1 -2 6)", "termination": "O, with MgHg at 0.93 Å beneath it as cut"}, "method": {"name": "r²SCAN on a slab, with HSE06 for the band edges that are marked so", "program": "dft", "known_error": "In our tests on ten faces, ionisation energies were on average 0.4 eV off in HSE06 and 0.8 in r²SCAN, and up to 1.1 and 1.7 too low (MgO), and seven faces' affinities 0.3 and 0.4 eV off on average, and up to 0.9 and 1.2; the surface energy is untested."}, "notes": ["The band edges are the crystal's own, and leave out the face's states in the gap.", "The cut isn't flat, but goes round some atoms.", "The cut breaks 15.9 Mg–O (2.12 Å) bonds per nm², for the two new faces together.", "The slab is bare and stoichiometric. A learned potential (PET-OMat) chose its cut and starting positions, from which r²SCAN relaxed it, with its middle held. A reconstruction may have been missed.", "The remaining notes are on the crystal's structure and ground state.", "The gap in r²SCAN is typically 20 to 30% too narrow, by our tests.", "With spin–orbit coupling a gap in r²SCAN is usually too narrow, so it needn't be nearer the real one than the gap without."], "caution": "Some of these results are doubtful; see the notes after them.", "values": {"surface_energy_J_per_m2": 1.0, "ionisation_energy_eV": 7.04, "electron_affinity_eV": 4.64, "ionisation_energy_hse06_eV": 7.8, "electron_affinity_hse06_eV": 4.59, "gap_at_face_eV": 1.57, "filled_surface_states_above_valence_top_eV": 0.83, "tensile_surface_stress_averaged_over_directions_N_per_m": -0.7, "outer_atoms_move_out_from_slab_middle_A": {"O": -0.11}}, "structure": {"cell": {"a": 3.199, "c": 18.042}, "sites": [["Mg", "3a", 0, 0, 0], ["Hg", "3b", 0, 0, 0.5], ["O", "6c", 0, 0, 0.3905]], "relaxed_in": "r²SCAN", "starting_structure": "a calculated one, made by putting other elements into a structure from the Materials Project or the Crystallography Open Database and relaxing it with the learned potential PET-OMat", "slab": {"atoms": 48, "thickness_A": 16.9, "surface_cell": {"a": 5.54, "b": 7.06, "gamma": 74.8}}}, "ground_state": {"method": "r²SCAN", "program": "dft", "energy_above_hull_meV_per_atom": 0, "magnetic_order": "none"}, "notes_on_the_results": {"notes": ["The surface stress isn't converged with thickness: a thinner slab gives -0.9 N/m.", "The values leave out spin–orbit coupling, which takes the crystal's gap from 2.40 to 2.27 eV, and can move both band edges."]}, "run_times": {"this_property": ["The learned potential PET-OMat, first guess at the structure, which DFT may not use (4 atoms): 10 s on 4 vCPUs (AMD EPYC).", "The learned potential PET-OMat, screening and relaxations of candidate slabs, 3 runs (at most 128 atoms): from 41 s (1 face) to 3.0 min (12 faces) on 16 vCPUs (AMD EPYC), summing to 4.6 min.", "r²SCAN relaxation in a fixed cell, 6 runs (cell with vacuum): from 6 s (24 atoms, 18 k-points, 5 steps) to 21 s (48 atoms, 9 k-points, 5 steps) on 16 vCPUs (AMD EPYC), summing to 71 s.", "r²SCAN single point, 8 runs: from 5 s (4 atoms, 280 k-points) to 54 s (28 atoms, 16 k-points, cell with vacuum) on 4 vCPUs, summing to 2.9 min.", "r²SCAN single point, 4 runs (cell with vacuum): from 9 s (32 atoms, 12 k-points) to 21 s (48 atoms, 12 k-points) on 16 vCPUs (AMD EPYC), summing to 62 s.", "r²SCAN single point with band energies, 3 runs (cell with vacuum): from 18 s (32 atoms, 28 k-points, bands at 28 k-points) to 41 s (44 atoms, 16 k-points, bands at 29 k-points) on 16 vCPUs (AMD EPYC), summing to 94 s.", "r²SCAN single point with band energies (4 atoms, 196 k-points, bands at 1 k-point): 6 s on 4 vCPUs (AMD EPYC).", "HSE06 single point with band energies (4 atoms, 196 k-points, bands at 3 k-points): 6 s on 16 vCPUs (AMD EPYC).", "HSE06 single point, 3 runs (cell with vacuum): from 77 s (24 atoms, 8 k-points) to 4.3 min (32 atoms, 6 k-points) on 16 vCPUs (AMD EPYC), summing to 7.3 min.", "Together these used 4.4 vCPU-hours.", "These runs were for 3 cuts of its faces together."]}}